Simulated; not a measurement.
{"formula": "Li2Ni3GaO8", "space_group": "C2/m", "property": "electric field gradients and quadrupole couplings", "method": {"name": "r²SCAN+U (U = 2.4 eV on Ni)", "program": "our DFT code", "known_error": "In our tests on 74 crystals, none a known magnet or with a U, 83 quadrupole couplings lay typically 10% from the measured ones, but small ones can be far off, and in four salts with nearly degenerate d orbitals Fe's Mössbauer splittings were mostly 1.6 to 3 times too large."}, "notes": ["The gradients are for atoms at rest. Vzz is the tensor's principal value of largest size. A coupling is the size of eQVzz/h, for the isotope's tabulated quadrupole moment Q (Stone, IAEA, INDC(NDS)-0833, 2021). A site's number counts its element's sites in the structure's order.", "The gradients are those of the magnetic state, whose order, uneven filling of the orbitals or slight distortion can give a site a gradient or an asymmetry that the structure's symmetry forbids. Where it makes a site's atoms differ, the largest is given. An NQR line leaves out the hyperfine field of that order, which would split it.", "The remaining notes are on the crystal's structure and ground state.", "In our tests on oxides, the gap in r²SCAN with a U missed measured ones by 0.5 eV on average, and was about as often too wide as too narrow.", "r²SCAN+U can choose the wrong magnetic order, or give one to a crystal that really has none.", "With a U, an order of the d orbitals can distort a crystal far more than it really does."], "caution": "Some of these results are doubtful; see the notes after them.", "structure": {"cell": {"a": 9.987, "b": 5.606, "c": 5.686, "beta": 124.41}, "sites": [["Li", "4i", 0.3875, 0, 0.1284], ["Ni", "2a", 0, 0, 0], ["Ni", "4f", 0.25, 0.25, 0.5], ["Ga", "2c", 0, 0, 0.5], ["O", "4i", 0.241, 0, 0.7111], ["O", "4i", 0.2531, 0, 0.2855], ["O", "8j", 0.0233, 0.2278, 0.2639]], "relaxed_in": "r²SCAN+U (U = 2.4 eV on Ni)", "starting_structure": "a calculated one, made by putting other elements into a structure from the Materials Project or the Crystallography Open Database and relaxing it with the learned potential PET-OMat"}, "values": {"sites": {"Li": {"Vzz_1e21_V_per_m2": -0.015, "asymmetry": 0.18, "isotope": "7Li", "quadrupole_coupling_size_MHz": 0.015, "highest_NQR_line_MHz": 0.007}, "Ni1": {"Vzz_1e21_V_per_m2": -3.89, "asymmetry": 0.16, "isotope": "61Ni", "quadrupole_coupling_size_MHz": 15.3, "highest_NQR_line_MHz": 7.66}, "Ni2": {"Vzz_1e21_V_per_m2": 1.64, "asymmetry": 0.95, "isotope": "61Ni", "quadrupole_coupling_size_MHz": 6.44, "highest_NQR_line_MHz": 3.67}, "Ga": {"Vzz_1e21_V_per_m2": -5.03, "asymmetry": 0.6, "Vzz_axis": "at 44° to its shortest bond (to O)", "isotope": "69Ga", "quadrupole_coupling_size_MHz": 20.8, "highest_NQR_line_MHz": 11.0}, "O1": {"Vzz_1e21_V_per_m2": -9.58, "asymmetry": 0.32, "isotope": "17O", "quadrupole_coupling_size_MHz": 5.93, "highest_NQR_line_MHz": 1.75}, "O2": {"Vzz_1e21_V_per_m2": -10.3, "asymmetry": 0.38, "isotope": "17O", "quadrupole_coupling_size_MHz": 6.39, "highest_NQR_line_MHz": 1.87}, "O3": {"Vzz_1e21_V_per_m2": -8.25, "asymmetry": 0.81, "isotope": "17O", "quadrupole_coupling_size_MHz": 5.11, "highest_NQR_line_MHz": 1.39}}}, "ground_state": {"method": "r²SCAN+U", "program": "our DFT code", "energy_above_hull_meV_per_atom": 13, "magnetic_order": "ferromagnetic"}, "notes_on_the_results": {"notes": ["By Löwdin's projections, Ga's p orbital along the axis of Vzz holds 0.48 electrons, and the two across it 0.43 each on average. These counts move charge from anions to cations, so they compare only between sites with like neighbours, and to about 0.03 electron. In our tests an imbalance of under 0.2 electron followed the gradient poorly.", "The gradient at Ni1 and Ni2 is less sure than the known error says. In our repeats of gradients over 0.3 × 10²¹ V/m² that passed our other checks, our DFT code's and VASP's sizes differed by over a quarter at 17 of 48 sites of Ni and 12 of 44 of Ir, against 4% of all others.", "Where the asymmetry is near 1, Vzz's sign and axis say little.", "The remaining notes are on the crystal's structure and ground state.", "The crystal's relaxation began in space group R-3m with 14 atoms in the primitive cell, and didn't keep that symmetry.", "The electrons with a U may settle in several states, and this is the lowest that a search found in this cell."]}, "run_times": {"this_property": ["Our DFT code, r²SCAN+U single point with electric field gradients (28 atoms, 160 k-points, spin-polarised): 25 s on 16 vCPUs (AMD EPYC).", "Our DFT code, r²SCAN+U single point (28 atoms, 160 k-points, spin-polarised): 80 s on 16 vCPUs (Intel Xeon).", "Together these used 28 vCPU-minutes."]}}